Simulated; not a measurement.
{"formula": "V2Mo2Al3", "space_group": "R-3m", "property": "plasma frequency and Fermi velocity", "method": {"name": "r²SCAN", "program": "The DFT code and BoltzTraP2 26.3.1", "known_error": "In our tests on 28 metals, its plasma frequencies missed the measured ones by 13% in the median and were mostly too high, most of all in the magnets Fe and FeSn, at 1.7 and 2.6 times the measured."}, "notes": ["BoltzTraP2 interpolated the bands from 1500 irreducible k-points. The sums over the Fermi surface are at 300 K, without spin–orbit coupling. The plasma frequency is Drude's, unscreened. All electrons are taken to have one mean free path λ, which isn't calculated. Correlations that make electrons heavier are left out."], "values": {"plasma_frequency_eV": 3.26, "rms_fermi_velocity_1e5_m_per_s": 2.55, "resistivity_times_mean_free_path_1e-16_ohm_m2": 13.5, "lowest_plasma_frequency_eV": 2.65, "highest_plasma_frequency_eV": 3.53, "resistivity_times_mean_free_path_along_best_axis_1e-16_ohm_m2": 11.3, "resistivity_times_mean_free_path_along_worst_axis_1e-16_ohm_m2": 22.4}, "structure": {"cell": {"a": 4.34, "c": 18.604}, "sites": [["V", "6c", 0, 0, 0.286], ["Mo", "6c", 0, 0, 0.4238], ["Al", "3a", 0, 0, 0], ["Al", "6c", 0, 0, 0.1447]], "relaxed_in": "r²SCAN", "starting_structure": "a calculated one from the Alexandria database"}, "ground_state": {"method": "r²SCAN", "program": "dft", "energy_above_hull_meV_per_atom": 83, "magnetic_order": "none"}, "notes_on_the_results": {"notes": ["The plasma frequency is 3.53 eV in the ab plane and 2.65 along c, with a root mean square of 3.26. On their own k-mesh, these sums have 0.90 states per eV and atom at the Fermi level.", "The resistivity times λ is 11.3 × 10⁻¹⁶ Ω m² in the ab plane and 22.4 along c, with a harmonic mean of 13.5."]}, "run_times": {"this_property": ["r²SCAN single point with band energies, 2 runs (7 atoms, 500 k-points): 12 s (bands at 98 k-points) and 26 s (bands at 264 k-points) on 4 vCPUs (Intel Xeon).", "r²SCAN single point with band energies, 5 runs (7 atoms, 500 k-points): from 8 s to 12 s (both of those: bands at 320 k-points) on 16 vCPUs, summing to 48 s.", "BoltzTraP2, band interpolation and Boltzmann transport, 4 runs (7 atoms, 4 bands): from 4 s (98 irreducible k-points) to 17 s (1,500 irreducible k-points) on 4 vCPUs (AMD EPYC), summing to 32 s.", "Together these used 17 vCPU-minutes."]}}